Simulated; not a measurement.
{"formula": "Ra5TeS4", "space_group": "C2/m", "property": "electric field gradients and quadrupole couplings", "method": {"name": "r²SCAN+rVV10", "program": "dft", "known_error": "In our tests on 74 crystals, 83 quadrupole couplings of various elements lay typically 10% from the measured ones, and within 25% four times in five, though small ones can be far off."}, "notes": ["The gradients are for atoms at rest. Vzz is the tensor's principal value of largest size. A coupling is the size of eQVzz/h, for the isotope's tabulated quadrupole moment Q (Stone, IAEA, INDC(NDS)-0833, 2021). A site's number counts its element's sites in the structure's order.", "Spin–orbit coupling is left out, which can move the gradients at and beside Te. In our tests it moved some heavy elements' by next to nothing, and Bi's in Bi₂Se₃ by over half.", "The remaining notes are on the crystal's structure and ground state.", "Nearly all the compounds of Ra from which the hull is built are copies of like elements' compounds, so a missing competing phase is likelier than usual.", "The gap in r²SCAN+rVV10 is typically 20 to 30% too narrow, by our tests.", "With spin–orbit coupling a gap in r²SCAN+rVV10 is usually too narrow, so it needn't be nearer the real one than the gap without."], "caution": "Some of these results are doubtful; see the notes after them.", "structure": {"cell": {"a": 15.722, "b": 4.739, "c": 11.642, "beta": 119.46}, "sites": [["Ra", "2a", 0, 0, 0], ["Ra", "4i", 0.2046, 0, 0.8124], ["Ra", "4i", 0.3911, 0, 0.6099], ["Te", "2c", 0, 0, 0.5], ["S", "4i", 0.2023, 0, 0.2936], ["S", "4i", 0.4033, 0, 0.1001]], "relaxed_in": "r²SCAN+rVV10", "starting_structure": "a guess, made by putting other elements into another crystal's structure, with its cell estimated from like compounds, by learned potentials and a fit to DFT's volumes"}, "values": {"sites": {"Ra1": {"Vzz_1e21_V_per_m2": -1.96, "asymmetry": 0.95}, "Ra2": {"Vzz_1e21_V_per_m2": -4.76, "asymmetry": 0.63}, "Ra3": {"Vzz_1e21_V_per_m2": 6.33, "asymmetry": 0.25}, "Te": {"Vzz_1e21_V_per_m2": 3.12, "asymmetry": 0.58}, "S1": {"Vzz_1e21_V_per_m2": 0.69, "asymmetry": 0.51, "Vzz_axis": "at 75° to its shortest bond (to Ra)", "isotope": "33S", "quadrupole_coupling_size_MHz": 1.17, "highest_NQR_line_MHz": 0.608}, "S2": {"Vzz_1e21_V_per_m2": -0.5, "asymmetry": 0.12, "Vzz_axis": "at 38° to its shortest bond (to Ra)", "isotope": "33S", "quadrupole_coupling_size_MHz": 0.836, "highest_NQR_line_MHz": 0.419}}}, "ground_state": {"method": "r²SCAN+rVV10", "program": "dft", "energy_above_hull_meV_per_atom": 26, "magnetic_order": "none"}, "notes_on_the_results": {"notes": ["By Löwdin's projections, S1's p orbital along the axis of Vzz holds 1.61 electrons, and the two across it 1.62 each on average; S2's p orbital along the axis of Vzz holds 1.62 electrons, and the two across it 1.61 each on average. These counts move charge from anions to cations, so they compare only between sites with like neighbours, and to about 0.03 electron. In our tests an imbalance of under 0.2 electron followed the gradient poorly.", "We haven't compared a gradient at Ra1, Ra2 and Ra3 with measurement, so the known error doesn't cover it.", "Where the asymmetry is near 1, Vzz's sign and axis say little."]}, "run_times": {"this_property": ["r²SCAN+rVV10 single point with electric field gradients (10 atoms, 108 k-points): 17 s on 16 vCPUs (Intel Xeon).", "r²SCAN+rVV10 single point (10 atoms, 108 k-points): 9 s on 16 vCPUs (AMD EPYC).", "Together these used 6.9 vCPU-minutes."]}}